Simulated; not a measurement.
{"formula": "KCoBr2F", "space_group": "P2_1/m", "property": "relaxed structure and formation energy", "method": {"name": "r²SCAN+U+rVV10 (U = 2.3 eV on Co)", "program": "dft", "known_error": "On oxides and halides with a U in our tests, it missed measured formation enthalpies by 0.03 eV per atom and volumes by 2% on average. Its competing phases and elements may have used any of our builds. Put on one zero, their energies agreed within 0.13 meV per atom in nine of ten, but about one magnetic run in fifty ended in another state."}, "notes": ["A learned potential took the relaxation's first steps, and DFT finished it. No distortion of lower symmetry was looked for, except any that an order of spins or orbitals brings, so the crystal may be unstable against one.", "The hull is built from a list of measured and predicted phases of these elements, in the same method. Most of those were relaxed by a learned potential and then loosely by DFT, which in a few left the potential's cell as it was.", "The energies of the metals with a U, and of O₂, F₂ and Cl₂, each have a shift that is fitted to measured formation enthalpies.", "In our tests on fluorides of Cr and Co, the method favoured the metal's higher valence by about 0.2 eV per metal atom, which bears on the energy above the hull.", "A label such as Br1 counts that element's sites, in the structure's order.", "The formation energy is relative to bcc K, Co's fitted energy, solid Br₂ and F₂'s fitted energy.", "Our list of phases has no other structure of this formula, so none was compared.", "Its gap is called direct or indirect in the zone of the magnetic cell, which is twice as large as the crystal's primitive cell and folds its bands.", "In our tests on five chlorides and bromides, the gap in r²SCAN with a U was up to 1.5 eV too narrow. We have tested no fluoride, whose gap may be several eV too narrow.", "r²SCAN+U+rVV10 can choose the wrong magnetic order, or give one to a crystal that really has none."], "caution": "Some of these results are doubtful; see the notes after them.", "values": {"formation_energy_eV_per_atom": -1.654, "energy_above_hull_meV_per_atom": 49, "band_gap_eV": 3.07, "gap_is_direct": false, "least_direct_gap_eV": 3.14, "density_g_per_cm3": 3.95, "volume_Å3_per_atom": 23.25, "magnetic_order": "antiferromagnetic", "kind_of_order_is_decided_in_this_method": true, "net_moment_μB_per_formula_unit": 0.0, "dimensions_of_bonding": 3, "is_polar": false, "nearest_neighbours_Å": {"Co–F": 1.92, "K–F": 2.51, "Co–Br": 2.59}, "neighbours": {"K": "3 F (2 at 2.51 and 1 at 2.92 Å, the nearest two 105° apart) and 4 Br (1 at 3.32, 2 at 3.34 and 1 at 3.64 Å) [2 more Br at 3.85 Å]", "Co": "1 F at 1.92 Å and 5 Br (2 at 2.59, 1 at 2.64 and 2 at 2.70 Å) [CoFBr₅ octahedron, angles 83 to 100°]", "Br1": "3 Co (1 at 2.64 and 2 at 2.70 Å) and 1 K at 3.64 Å", "Br2": "2 Co at 2.59 Å (100° apart) and 3 K (1 at 3.32 and 2 at 3.34 Å)", "F": "1 Co at 1.92 Å and 3 K (2 at 2.51 and 1 at 2.92 Å)"}, "shortest_distances_of_other_pairs_Å": {"K–Co": 3.78, "Co–Co": 3.79, "K–K": 3.97}, "lowest_mixture_of_other_formulas": [{"formula": "K2CoBr4", "space_group": "P2_1/m", "share_of_atoms": 0.7, "formation_energy_eV_per_atom": -1.43, "structure_is_by_analogy": true}, {"formula": "CoF2", "space_group": "P4_2/mnm", "share_of_atoms": 0.3, "formation_energy_eV_per_atom": -2.341, "structure_is_from": "the Materials Project"}], "energy_above_that_mixture_meV_per_atom": 49}, "structure": {"cell": {"a": 7.304, "b": 3.968, "c": 9.4, "beta": 121.41}, "sites": [["K", "2e", 0.2844, 0.25, 0.1517], ["Co", "2e", 0.031, 0.25, 0.6833], ["Br", "2e", 0.2278, 0.25, 0.5146], ["Br", "2e", 0.7308, 0.25, 0.14], ["F", "2e", 0.9017, 0.25, 0.8168]], "relaxed_in": "r²SCAN+U+rVV10 (U = 2.3 eV on Co)", "before_relaxation": {"source": "a calculated one from the Alexandria database", "space_group": "P2_1/m", "cell": {"a": 7.528, "b": 3.96, "c": 9.57, "beta": 111.47}, "sites": [["K", "2e", 0.2433, 0.25, 0.1068], ["Co", "2e", 0.0514, 0.25, 0.6821], ["Br", "2e", 0.1821, 0.25, 0.4639], ["Br", "2e", 0.7139, 0.25, 0.1776], ["F", "2e", 0.942, 0.25, 0.8397]]}}, "notes_on_the_results": {"notes": ["The crystal's relaxation moved far from the starting structure.", "Through its 5 Br and 1 F, Co shares edges with 4 Co. That count leaves out K.", "Occupations of the d shells' natural orbitals, out of 1 for each spin, with U = 2.3 eV on Co: Co, majority 1.00 × 4, 0.99 and minority 1.00, 0.99, 0.14, 0.12, 0.04.", "The electrons with a U may settle in several states, and this is the lowest that a search found in this cell."]}, "run_times": {"relaxation_and_ground_state": ["The learned potential PET-OMat, first guess at the structure, which DFT may not use (10 atoms): 9 s on 4 vCPUs (AMD EPYC).", "r²SCAN+U+rVV10 single point, 13 runs: from 8 s (10 atoms, 32 k-points, light settings) to 38 s (10 atoms, 36 k-points, spin-polarised) on 4 vCPUs (Intel Xeon), summing to 5.8 min.", "r²SCAN+U+rVV10 single point, 15 runs (spin-polarised): from 8 s (20 atoms, 18 k-points, light settings) to 31 s (20 atoms, 84 k-points) on 16 vCPUs, summing to 4.3 min.", "r²SCAN+U+rVV10 search for the lowest filling of the orbitals, 2 runs (spin-polarised, light settings): 95 s (20 atoms, 6 k-points) and 2.2 min (10 atoms, 12 k-points) on 4 vCPUs (Intel Xeon).", "r²SCAN+U+rVV10 relaxation, 4 runs (spin-polarised): from 6 s (10 atoms, 36 k-points, 2 steps) to 74 s (20 atoms, 18 k-points, 10 steps) on 16 vCPUs, summing to 2.7 min.", "r²SCAN+U+rVV10 single point with band energies, 2 runs (20 atoms, 84 k-points, bands at 54 k-points, spin-polarised): 27 to 41 s each on 16 vCPUs.", "Together these used 2.8 vCPU-hours."]}}